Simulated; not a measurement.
{"formula": "C3H15Cl3MnNO3P", "space_group": "P2_1", "property": "effective masses", "method": {"name": "r²SCAN+rVV10 without spin–orbit coupling or phonons, as the bare bands' conductivity masses, averaged over each edge's carriers at 300 K", "program": "The DFT code and BoltzTraP2 26.3.1"}, "notes": ["A carrier's mass is the harmonic mean over directions.", "The distance to the next band is the least at one k-point, among the states within 0.1 eV of the edge.", "A density-of-states mass is that of one band with both spins which would hold as many carriers.", "The moments are held in their order, which a real crystal may have lost at 300 K. Another order, even of nearly the same energy, can halve or double a heavy mass.", "Values are capped at 50 mₑ. A heavier mass is only rough, and the interpolation's noise can make it far too light.", "Coordinates of k are in the reciprocal axes of the conventional cell.", "The remaining notes are on the crystal's structure and ground state.", "Without a U, the gap in r²SCAN+rVV10 of a compound with moments on an open d shell can be several times too narrow.", "r²SCAN+rVV10 can choose the wrong magnetic order, or give one to a crystal that really has none."], "caution": "Some of these results are doubtful; see the notes after them.", "values": {"electron_mass_mₑ": 5.4, "electron_masses_by_direction_mₑ": {"at 4° from the normal to the bc plane": 4.5, "at 4° from c": 5.5, "along b": 6.7}, "electron_density_of_states_mass_mₑ": 1.9, "effective_density_of_conduction_states_at_300_K_per_cm3": 6.5e+19, "conduction_bottom_at": "Γ", "distance_to_the_next_conduction_band_of_its_spin_eV": 0.0, "distance_to_the_conduction_bottom_of_the_other_spin_eV": 0.06, "hole_mass_mₑ": 15, "hole_masses_by_direction_mₑ": {"along a": 5.6, "along b": "over 50", "normal to the ab plane": "over 50"}, "hole_density_of_states_mass_mₑ": 8.4, "effective_density_of_valence_states_at_300_K_per_cm3": 6.1e+20, "valence_top_at": "zone-boundary point k = (0, 0, 0.5)", "distance_to_the_next_valence_band_of_its_spin_eV": 0.0, "distance_to_the_valence_top_of_the_other_spin_eV": 1.91}, "structure": {"cell": {"a": 6.244, "b": 10.525, "c": 8.45, "beta": 98.76}, "sites": [["N", "2a", 0.1025, -0.0058, 0.4035], ["H", "2a", 0.0014, 0.9843, 0.2957], ["H", "2a", 0.024, 0.0483, 0.4793], ["H", "2a", 0.1251, 0.9027, 0.4479], ["H", "2a", 0.1165, 0.2971, 0.4461], ["H", "2a", 0.1903, 0.8929, -0.0057], ["H", "2a", 0.2152, 0.4053, 0.3104], ["H", "2a", 0.2392, 0.4922, 0.0096], ["H", "2a", 0.3601, 0.8335, 0.1255], ["H", "2a", 0.3332, 0.6957, 0.7217], ["H", "2a", 0.3984, 0.3291, 0.4666], ["H", "2a", 0.3942, 0.5508, 0.1527], ["H", "2a", 0.4055, 0.977, 0.3274], ["H", "2a", 0.4042, 0.0739, 0.4995], ["H", "2a", 0.4563, 0.6295, 0.9087], ["H", "2a", 0.4619, 0.7964, 0.8756], ["Mn", "2a", 0.0089, 0.1854, 0.8687], ["C", "2a", 0.2499, 0.3188, 0.3808], ["C", "2a", 0.3151, 0.049, 0.3824], ["C", "2a", 0.4675, 0.7033, 0.8202], ["P", "2a", 0.2814, 0.1883, 0.2519], ["O", "2a", 0.089, 0.1684, 0.1222], ["O", "2a", 0.2043, 0.8471, 0.0962], ["O", "2a", 0.2419, 0.546, 0.1045], ["Cl", "2a", 0.1898, 0.6956, 0.4193], ["Cl", "2a", 0.2537, 0.0158, 0.7949], ["Cl", "2a", 0.2832, 0.3585, 0.8253]], "relaxed_in": "r²SCAN+rVV10", "starting_structure": "a measured one from the Crystallography Open Database"}, "ground_state": {"method": "r²SCAN+rVV10", "program": "dft", "energy_above_hull_meV_per_atom": 58, "magnetic_order": "ferromagnetic", "kind_of_order_is_decided_in_this_method": false}, "notes_on_the_results": {"notes": ["The valence band comes within 0.02 eV of its top at Γ too.", "Holes, whose edge lies at the zone-boundary point k = (0, 0, 0.5): 5.59 mₑ along a, 60 along b and 160 normal to the ab plane, with a harmonic mean of 14.9. Their band comes within 0.02 eV of that edge at Γ, where the gap counts as direct. Their density-of-states mass, that of one band with both spins which would hold as many carriers as all their valleys do, is 8.40 mₑ. At the edge's own wavevector, the next band of its spin lies 0.03 eV lower. Among the states within 0.1 eV of the edge, that vertical distance falls to zero. The other spin's edge lies about 1.91 eV lower.", "The remaining notes are on the crystal's structure and ground state.", "The magnetic order is undecided, since the lowest states are too close to rank with confidence.", "The gap depends on the order: in r²SCAN+rVV10 and on the same k-points, another state, with opposed spins and no net moment, has a gap that is 0.12 eV wider."], "on_the_method": {"known_error": "We have no test on magnets or on crystals of molecules or on bands as narrow as its electrons' and holes', whose masses depend strongly on the functional, and whose real carriers often hop as small polarons."}}, "run_times": {"this_property": ["r²SCAN+rVV10 single point with band energies, 5 runs (54 atoms, 72 k-points, spin-polarised): from 76 s (bands at 38 k-points) to 4.5 min (bands at 320 k-points) on 16 vCPUs (AMD EPYC), summing to 15 min.", "BoltzTraP2, band interpolation and Boltzmann transport (54 atoms, 13 bands, 333 irreducible k-points): 4 s on 4 vCPUs (Intel Xeon).", "Together these used 4.1 vCPU-hours."]}}